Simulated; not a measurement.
{"formula": "SrCuMnSe3", "space_group": "P2_1/m", "property": "magnetic moments under pressure", "method": {"name": "r²SCAN, from cells of slightly less and more volume with the shape and atoms relaxed, at 0 K", "program": "dft", "known_error": "In our tests of r²SCAN on three strongly magnetic metals, the net moment's fall with pressure was within 12% of the measured one in two of them, but three times too small in YFe₂, and in 29 crystals whose d ln m/d ln V was 1 or more, another meta-GGA found no magnetic order in half, and typically differed by a factor of two in the rest."}, "notes": ["The remaining notes are on the crystal's structure and ground state.", "Without a U, r²SCAN can turn an insulating sulfide or selenide with moments into a metal, as r²SCAN did GaV₄S₈ in our tests, though most such metals had no gap in HSE06 either.", "r²SCAN can give a metal moments that are too large, or that the real one lacks, and can choose the wrong order."], "caution": "Some of these results are doubtful; see the notes after them.", "values": {"log_moment_slope_with_log_volume": 0.41, "hydrostatic_bulk_modulus_GPa": 45.7}, "structure": {"cell": {"a": 8.114, "b": 3.979, "c": 8.784, "beta": 106.17}, "sites": [["Sr", "2e", 0.1993, 0.25, 0.243], ["Cu", "2e", 0.0773, 0.25, 0.5842], ["Mn", "2e", 0.6746, 0.25, 0.1519], ["Se", "2e", 0.1091, 0.25, 0.8681], ["Se", "2e", 0.551, 0.25, 0.8512], ["Se", "2e", 0.7608, 0.25, 0.4588]], "relaxed_in": "r²SCAN", "starting_structure": "a calculated one from the Alexandria database"}, "ground_state": {"method": "r²SCAN", "program": "dft", "energy_above_hull_meV_per_atom": 64, "magnetic_order": "ferromagnetic"}, "notes_on_the_results": {"notes": ["With 2% less and more volume (steps of 0.02 in ln V), and the shape and atoms relaxed, in the same magnetic order, the pressure changes by +0.95 and −0.87 GPa, which is a bulk modulus of 45.7 GPa. Each 1% of volume changes a by 0.52%, b by 0.22% and c by 0.25%, and the angles too.", "The integral of the spin density's size, which is 0.79 μB per atom, changes by −0.85% when squeezed and by +0.78% when stretched, so d ln m/d ln V is 0.41. The net moment changes by −0.011 and +0.017 μB per formula unit.", "Its elastic constants didn't settle whether the structure is mechanically stable, and these results are for it with its symmetry kept."]}, "run_times": {"this_property": ["r²SCAN relaxation in a fixed cell, 9 runs (12 atoms, 336 k-points, spin-polarised): from 50 s (3 steps) to 82 s (5 steps) on 16 vCPUs (AMD EPYC), summing to 9.3 min."]}}